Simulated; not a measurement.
{"formula": "ZrVMn4", "space_group": "R3m", "property": "orbital make-up of the electronic states", "method": {"name": "r²SCAN, with Löwdin's projections of the states", "program": "our DFT code", "known_error": "In our tests on 61 crystals, our DFT code and VASP agreed within 0.05 eV on a centre and 1 point on a share nine times in ten, but another choice of orbitals often changes a share by 10 to 60% of itself, and typically moves a centre by 0.1 eV, or by 0.3 for an early metal's d and 0.7 for a metal's p."}, "notes": ["Our DFT code projects the states on free atoms' orbitals, made orthogonal by Löwdin's method, and our own script averages over energy, so counts and shares are approximate.", "A shell's centre is the mean energy of the middle 80% of its filled states, over all its element's atoms, and its marks are the means around their 10% and 90% points. Its count includes its share of the bonds, so a formally empty shell has one too.", "Energies are from the Fermi level, and states are counted down to −12 eV, or −17 for Zr 4d and V 3d. A shell may have gaps between its marks, so its centre is a mean and needn't be a level. Weight in a distant band can pull a mark far out, and the centre too.", "Densities of states are of both spins, and are converged to about 5%, except beside narrow peaks and in dips. Those at the Fermi level are averaged over about 0.1 eV, so beside a steep edge they take in its tail.", "The rest of the states lies in shells that aren't named, such as most elements' outer s, or in no orbital, as between the atoms. Most metals' empty p shells aren't projected on, so their neighbours' counts and shares take in part of that weight.", "The remaining notes are on the crystal's structure and ground state.", "r²SCAN can give a metal moments that are too large, or that the real one lacks, and can choose the wrong order.", "r²SCAN's large moments on Mn made several metals' volumes over 5% too large in our tests."], "caution": "The crystal's structure or ground state is in some doubt; see the notes after the results.", "structure": {"cell": {"a": 5.162, "c": 11.908}, "sites": [["Zr", "3a", 0, 0, 0], ["V", "3a", 0, 0, 0.2552], ["Mn", "3a", 0, 0, 0.6282], ["Mn", "9b", 0.1668, 0.8332, 0.4617]], "relaxed_in": "r²SCAN", "starting_structure": "a calculated one from the Alexandria database"}, "values": {"filled_shells": {"Zr 4d": {"electrons_per_atom": 3.3, "centre_eV": -2.14, "lower_mark_eV": -4.3, "upper_mark_eV": -0.4}, "V 3d": {"electrons_per_atom": 3.8, "centre_eV": -1.7, "lower_mark_eV": -3.5, "upper_mark_eV": -0.6}, "Mn 3d": {"electrons_per_atom": 5.7, "centre_eV": -2.89, "lower_mark_eV": -4.3, "upper_mark_eV": -1.0}}, "states_at_the_fermi_level_per_eV_per_atom": 0.76, "mean_states_per_eV_per_atom_in_ranges_from_the_fermi_level": {"−1.5 to 0 eV": 0.85, "−0.3 to 0 eV": 0.76, "0 to 0.3 eV": 0.86, "0 to 1.5 eV": 1.29}, "shares_at_the_fermi_level_percent": {"Mn 3d": 47, "Zr 4d": 18, "V 3d": 18, "the rest": 18}, "states_at_the_fermi_level_per_eV_per_atom_of_its_element": {"Zr 4d": 0.8, "V 3d": 0.8, "Mn 3d": 0.53}}, "ground_state": {"method": "r²SCAN", "program": "our DFT code", "energy_above_hull_meV_per_atom": 141, "magnetic_order": "ferrimagnetic"}, "notes_on_the_results": {"notes": ["Within 1.5 eV of the Fermi level the density of states, per eV and atom and averaged over about 0.1 eV, is highest (2.03) at +0.85 eV. It stays above half of that from +0.28 to +1.13 eV. Within 1.5 eV of the Fermi level it is lowest (0.53) at −0.75 eV.", "The remaining notes are on the crystal's structure and ground state.", "The crystal's relaxation began in space group F-43m with 6 atoms in the primitive cell, and didn't keep that symmetry.", "Against the structure on which the magnetic orders were first compared, the lowest one's relaxation strains the crystal by up to 4.1%."]}, "run_times": {"this_property": ["Our DFT code, r²SCAN single point with density of states (6 atoms, 9×9×9 k-mesh, 16×16×16 k-mesh for the density of states, spin-polarised): 81 s on 16 vCPUs (Intel Xeon)."]}}